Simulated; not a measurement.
{"formula": "GdUH2I4", "space_group": "P-6m2", "property": "a calculation that gave no result", "of": {"calculation": "harmonic phonons", "settings": {"functional": "r2SCAN", "listed": true}}, "method": {"name": "harmonic phonons, for the crystal as relaxed in r²SCAN+rVV10", "program": "dft"}, "notes": ["The remaining notes are on the crystal's structure and ground state.", "A partly filled 5f shell has several states in r²SCAN, and a calculation can end in one that is up to 0.1 eV per atom above the lowest, with another gap and another ranking of the magnetic orders.", "The ground state's moments on uranium are the spins alone, without the orbital moments that spin–orbit coupling brings. The real moments on uranium, and their order, may be quite different, or they may vanish.", "r²SCAN puts the filled 5f levels of uranium too high and the empty ones too low, so the real gap may be much wider than r²SCAN's, as it was by 1.5 to 2 eV in our tests of three dioxides.", "The ground state's two gaps alone don't show whether spin–orbit coupling has inverted the bands.", "With spin–orbit coupling a gap in r²SCAN+rVV10 is usually too narrow, unless the bands are inverted, so it needn't be nearer the real one than the gap without.", "r²SCAN+rVV10 can choose the wrong magnetic order, or give one to a crystal that really has none."], "caution": "The crystal's structure or ground state is in some doubt; see the notes after the results.", "structure": {"cell": {"a": 4.056, "c": 15.498}, "sites": [["Gd", "1a", 0, 0, 0], ["U", "1b", 0, 0, 0.5], ["H", "1c", "1/3", "2/3", 0], ["H", "1f", "2/3", "1/3", 0.5], ["I", "2h", "1/3", "2/3", 0.3585], ["I", "2i", "2/3", "1/3", 0.1363]], "relaxed_in": "r²SCAN+rVV10", "starting_structure": "a calculated one from the Open Quantum Materials Database"}, "ground_state": {"method": "r²SCAN+rVV10", "program": "dft", "energy_above_hull_meV_per_atom": 1, "magnetic_order": "ferrimagnetic", "kind_of_order_is_decided_in_this_method": false}, "notes_on_the_results": {"notes": ["It was stopped before it finished.", "The remaining notes are on the crystal's structure and ground state.", "The magnetic order is undecided, since the lowest states are too close to rank with confidence.", "In its magnetic order, a distortion shifts atoms by up to 0.02 Å, which is averaged out in the structure that is given."]}, "run_times": {"this_calculation": ["r²SCAN+rVV10 single point (16 atoms, 120 k-points, spin-polarised): 25 min on 16 vCPUs (Intel Xeon).", "r²SCAN+rVV10 single point (16 atoms, 120 k-points, spin-polarised): 36 min on 32 vCPUs (Intel Xeon).", "r²SCAN+rVV10 single point, with its SCF unconverged, 84 runs (spin-polarised): from 20 min (16 atoms, 120 k-points) to 93 min (32 atoms, 60 k-points) on 16 vCPUs, summing to 79 h.", "PBEsol+U single point (16 atoms, 36 k-points, spin-polarised): 6.0 min on 4 vCPUs (Intel Xeon).", "PBEsol+U single point (16 atoms, 36 k-points, spin-polarised): 7.4 min on 16 vCPUs (Intel Xeon).", "Together these used 1294 vCPU-hours."]}}